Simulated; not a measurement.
{"formula": "Mg2BrCl3", "space_group": "R-3m", "property": "effective masses", "method": {"name": "r²SCAN+rVV10 without spin–orbit coupling or phonons, as the bare bands' conductivity masses, averaged over each edge's carriers at 300 K", "program": "The DFT code and BoltzTraP2 26.3.1", "known_error": "In our tests against HSE06 with spin–orbit coupling, r²SCAN's mean masses were 8% off for the electrons of 12 semiconductors and 13% off for the holes of nine, which were mostly too light."}, "notes": ["A carrier's mass is the harmonic mean over directions.", "The distance to the next band is the least at one k-point, among the states within 0.1 eV of the edge.", "The remaining notes are on the crystal's structure and ground state.", "The gap of a halide in r²SCAN+rVV10 is typically 25 to 35% too narrow, by our tests."], "values": {"electron_mass_mₑ": 0.37, "electron_masses_by_direction_mₑ": {"in the ab plane": 0.35, "along c": 0.41}, "electron_density_of_states_mass_mₑ": 0.36, "effective_density_of_conduction_states_at_300_K_per_cm3": 5.5e+18, "conduction_bottom_at": "Γ", "distance_to_the_next_conduction_band_eV": 0.59, "hole_mass_mₑ": 1.7, "hole_masses_by_direction_mₑ": {"in the ab plane": 5.5, "along c": 0.73}, "hole_density_of_states_mass_mₑ": 3.0, "effective_density_of_valence_states_at_300_K_per_cm3": 1.3e+20, "valence_top_at": "Γ", "distance_to_the_next_valence_band_eV": 0.07}, "structure": {"cell": {"a": 7.346, "c": 18.01}, "sites": [["Mg", "3a", 0, 0, 0], ["Mg", "9e", 0.5, 0, 0], ["Br", "6c", 0, 0, 0.2459], ["Cl", "18h", 0.1657, 0.8343, 0.5921]], "relaxed_in": "r²SCAN+rVV10", "starting_structure": "a calculated one from the Alexandria database"}, "ground_state": {"method": "r²SCAN+rVV10", "program": "dft", "energy_above_hull_meV_per_atom": 5, "magnetic_order": "none"}, "run_times": {"this_property": ["r²SCAN+rVV10 single point with band energies, 2 runs (12 atoms, 3×3×3 k-mesh): 10 s (bands at 32 k-points) and 11 s (bands at 29 k-points) on 4 vCPUs (Intel Xeon).", "r²SCAN+rVV10 single point with band energies, 4 runs (12 atoms, 3×3×3 k-mesh): from 8 s (bands at 211 k-points) to 14 s (bands at 320 k-points) on 16 vCPUs (AMD EPYC), summing to 46 s.", "BoltzTraP2, band interpolation and Boltzmann transport (12 atoms, 7 bands, 422 irreducible k-points): 12 s on 4 vCPUs (Intel Xeon).", "Together these used 14 vCPU-minutes."]}}